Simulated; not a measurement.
{"formula": "La2Ir2Ga", "space_group": "C2/c", "property": "optical response and colour of a metal", "method": {"name": "r²SCAN", "program": "dft", "known_error": "In our tests on 21 metals, its reflectance near 633 nm missed the measured one by 4 percentage points in the median, but by 19 to 28 in copper, TiN and AuAl₂, and in an earlier test by 38 in VN."}, "notes": ["The spectrum is that of independent particles, without local fields or spin–orbit coupling. The free electrons' damping isn't calculated, but taken as 0.1 eV. The transitions between bands are smeared by 0.1 eV, and their lifetimes, which would smooth peaks and dips, are left out.", "A reflectance is a flat surface's at normal incidence, and the colour is that of its mirror reflection in daylight. They and ε are means over polarisations. The film is free-standing and has that mean ε, and the sunlight is AM1.5G. The sphere is far smaller than the wavelength, and a value for a range is a mean over photon energy. The dip is the lowest clear local minimum from 390 to 750 nm, and its place is only rough.", "r²SCAN misplaces the f levels of La, so the transitions from or to them are unreliable.", "The lowest plasmon is taken as the first energy at which ε₁ rises through zero with an ε₂ under 2, or under 5 if that zero is sharp. The strongest peak of energy loss can lie far higher. Over 8 eV ε₁ often grazes zero, so the plasmon can be many eV wide, and another zero could have counted. Its energy hasn't been tested against measurement."], "values": {"unscreened_plasma_energy_of_free_electrons_eV": 2.27, "least_unscreened_plasma_energy_over_polarisations_eV": 2.21, "polarisation_of_plasmon_and_onset": "none, as they are those of the mean ε", "lowest_plasmon_eV": 12.6, "interband_onset_eV": null, "reflectance_percent": {"450 nm": 48, "550 nm": 47, "633 nm": 51, "650 nm": 53}, "permittivity_at_633_nm": {"ε1": 1.3, "ε2": 19}, "dip_in_reflectance": {"wavelength_nm": 540, "reflectance_percent": 47}, "interband_ε2": {"0.5 eV": 71, "0.75 eV": 46, "1 eV": 34, "1.25 eV": 31, "1.5 eV": 25, "2 eV": 18, "3 eV": 17, "5 eV": 8.7}, "colour_CIELAB": {"L*": 75, "a*": 2, "b*": 0, "C*": 2}, "sunlight_absorbed_by_an_opaque_piece_percent": 45, "daylight_through_a_10_nm_film_percent": 26, "width_of_hyperbolic_range_eV": 0.0, "absorption_of_a_small_sphere_in_water_um2_per_um3": {"400 to 700 nm": 13, "700 to 1350 nm": 4.8}, "mean_interband_ε2_from_800_to_2500_nm": 39}, "structure": {"cell": {"a": 10.14, "b": 5.698, "c": 7.921, "beta": 103.93}, "sites": [["La", "8f", 0.146, 0.152, 0.1472], ["Ir", "8f", 0.1331, 0.3624, 0.5064], ["Ga", "4e", 0, 0.6277, 0.25]], "relaxed_in": "r²SCAN", "starting_structure": "a calculated one from the Alexandria database"}, "ground_state": {"method": "r²SCAN", "program": "dft", "energy_above_hull_meV_per_atom": 0, "magnetic_order": "none"}, "notes_on_the_results": {"notes": ["The free electrons' plasma energy is 2.27 eV (2.3 along c, 2.3 along b and 2.2 perpendicular to the bc plane). The mean ε₁ first rises through zero at 0.21 eV, but with an ε₂ of 131 that is too damped to count as a plasmon. The lowest zero that is sharp, or has little loss, is the plasmon at 12.60 eV.", "The mean ε₂ of the transitions between bands is already over 1 at 0.3 eV, the lowest energy that is looked at, so no onset is given. A clear window, in which it stays under 1 just above the plasmon, is looked for only where the plasmon lies under 5 eV.", "At 633 nm, by axis, ε is −2.0 + 19i at 23° from c, 2.7 + 17i along b and 3.2 + 20i at 37° from a. Depending on the polarisation, the reflectance runs from 49 to 53%, a contrast of 4 points.", "The absorption of a small sphere of it in water has no strong, clear peak between 0.5 and 5 eV, but rises to 62 μm² per μm³ by 5 eV. The sphere's plasmon needs ε₁ near −3.5 and a small ε₂.", "From 1.09 eV to 2.60 eV, ε₁ is negative for one polarisation and positive for another, and that is the widest of several such stretches. But to count as hyperbolic it has to be larger in size than ε₂ in both, and no such range is 0.05 eV wide. Within that stretch it comes nearest at 1.44 eV, where ε is −8.2 + 29i at 30° from c and 13 + 27i at 44° from a."]}, "run_times": {"this_property": ["r²SCAN single point with independent-particle optics (10 atoms, 300 k-points, 131 empty bands, k·p interpolation between the k-points): 38 min on 16 vCPUs (AMD EPYC)."]}}